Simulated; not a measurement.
{"what": "The passage of one Na atom through monolayer 1H-MoS₂ with O in place of both S atoms of one column.", "series": ["Metals through monolayer 1H-MoS₂ with O in place of both S atoms of one column (the metal changes)", "Na through openings in monolayer 1H-MoS₂ (the opening changes)"], "method": "Plane-wave PAW DFT in our DFT code, with a smooth cutoff about 540 eV, Gaussian smearing of 0.01 eV, a dipole correction and a search for lower electronic states at each minimum and top. Structures, and every value that names no other method, are from r²SCAN+rVV10 on Γ alone, at its own lattice constant. The values of HSE06+rVV10, rev-vdW-DF2, RPBE are single points at those structures, and not their own minima or saddles. HSE06's rVV10 has our DFT code's own fitted damping. RPBE has no dispersion. Each value under energies includes the change that r²SCAN+rVV10 gave on a Γ-centred 3×3 k-mesh. The periodic cell is neutral, with one guest, and the sheet free-standing, with no substrate, metal film or field. Energies are static, with no zero-point or thermal terms, and with collinear spin and no spin–orbit coupling.", "search": "The learned potential PET-MAD-S 1.6 proposed the structures: it dropped the atom on up to ten spots of each face (or of one, where they're alike) and put it at 16 random places in the sheet, all within 2.4 Å of the defect's middle, and relaxed 14 ways through, of which 3 had their minima relaxed in DFT. The minima and tops given here were then relaxed in r²SCAN+rVV10, with every atom free and the cell fixed, the tops by a climbing elastic band. The atom was also dropped into the widest channel in r²SCAN+rVV10 itself. The path is the lowest over all those hops, which may be joined through copies by symmetry. Hops that looked far lower than the highest weren't climbed. No path was tried on which the atom stays behind in place of one of the sheet's, so a lower route may exist. The landings and the path were chosen on the coarser k-mesh. In choosing the deepest minimum, one more within 0.15 eV of the lowest was also compared on the finer one.", "lab_check": "The barriers are unchecked, as we found no measured one for a metal's passage through a known opening. Against related measurements, mostly on supported sheets or bulk crystals, r²SCAN+rVV10 missed two of our marks. Taking a top under the free atom's energy plus 0.3 eV as passable, it gave 4 of 5 reported outcomes (3 of them inferred with DFT's help), but not the only one that was blocked, Au at bilayer silica. For K on graphene it gave a binding 46% (0.46 eV) stronger, and a height just over 7% lower, than those on graphite, against marks of 25% and 7%. It met our marks on 6 bond lengths in graphene's holes (1.2% off on average; 4 are EXAFS fits of N-doped carbon powders) and on adatoms' sites and magnetism (5 of 6 right, but not Co's site).", "known_errors": "The search can miss a lower path or minimum. A second one, with other random starts and twice the effort, moved 5 of 58 random cases' barriers by over 0.1 eV: one down by 0.4 eV (53%), and four up by 8 to 14%. Another learned potential led DFT to a barrier over 0.1 eV lower in 2 of 27 (by 4 to 5%), and to such a deeper minimum in 1 of 28 (by 7% of its binding). Cells about twice as large moved 10 barriers by 0.05 eV on average (1.5% of their mean, but 45% of the smallest), and their binding energies by up to 7%, though the cases that depend most on the k-mesh weren't among them. In 4 cases VASP, on the same structures, differed by up to 0.02 eV in the barrier (at most 8%) and up to 0.13 eV in the binding energy (29% of that one).", "definitions": "A minimum counts if the guest has pulled none of the sheet's atoms from its place and lies within 3.2 Å of the defect's axis, or else only where no other was found. A landing is the lowest such one that an atom dropped from that side relaxed into, which can lie within the sheet, or at which the proposed paths stopped at over 2.1 Å from the middle on that side, if the way from there has the same top. A barrier is the path's top over that landing, so it leaves out the energy to get away again afterwards. The binding energy is the free atom's and the empty sheet's, less that of the deepest minimum that counts, which needn't lie on the path. A height is over the sheet's middle plane, as that lies about the atom. The solid metal is bcc Na.", "empty_sheet": {"cell": "Mo27S52O2", "unstrained_lattice_constant_A": 3.172, "faces_are_alike": true, "widest_straight_channel_radius_to_the_nuclei_A": 1.77, "cell_moment_muB": {"r²SCAN+rVV10": 0.0, "HSE06+rVV10": 0.0, "rev-vdW-DF2": 0.0, "RPBE": 0.0}, "highest_filled_and_lowest_empty_level_from_the_upper_vacuum_eV": {"r²SCAN+rVV10": [-6.11, -4.48], "HSE06+rVV10": [-6.43, -4.36]}, "about": "This is the lowest form that was found from starts near the plain cut. One whose atoms have hopped to other sites could be lower.", "largest_move_as_the_opening_relaxed_A": 0.16}, "free_atom_moment_muB": {"r²SCAN+rVV10": 1.0, "HSE06+rVV10": 1.0, "rev-vdW-DF2": 1.0, "RPBE": 1.0}, "energies": {"barrier_from_above_eV": {"r²SCAN+rVV10": 7.22, "HSE06+rVV10": 6.82, "rev-vdW-DF2": 7.11, "RPBE": 7.22}, "binding_energy_eV": {"r²SCAN+rVV10": 1.93, "HSE06+rVV10": 1.9, "rev-vdW-DF2": 1.6, "RPBE": 1.24}, "top_over_the_free_atom_eV": {"r²SCAN+rVV10": 5.29, "HSE06+rVV10": 4.92, "rev-vdW-DF2": 5.52, "RPBE": 5.98}, "deepest_minimum_over_the_solid_metal_eV": {"r²SCAN+rVV10": -0.79}, "top_over_the_solid_metal_eV": {"r²SCAN+rVV10": 6.43}, "deepest_minimum_over_an_adatom_on_the_perfect_sheet_eV": {"r²SCAN+rVV10": -0.43, "HSE06+rVV10": -0.44, "rev-vdW-DF2": -0.41, "RPBE": -0.37}, "top_over_an_adatom_on_the_perfect_sheet_eV": {"r²SCAN+rVV10": 6.79, "HSE06+rVV10": 6.38, "rev-vdW-DF2": 6.7, "RPBE": 6.85}}, "agreement": {"barrier_from_above": "The 4 functionals span 0.40 eV (6% of r²SCAN+rVV10's value), and agree on the sign.", "binding_energy": "The 4 functionals span 0.69 eV (36% of r²SCAN+rVV10's value), and agree on the sign.", "top_over_the_free_atom": "The 4 functionals span 1.06 eV (20% of r²SCAN+rVV10's value), and agree on the sign."}, "rates": {"about": "log₁₀ of the passages a second of an atom at the upper landing, by Arrhenius's law with an assumed, and not calculated, attempt frequency of 10¹³ per second. It leaves out getting away on the far side, and the atom's leaving by easier ways.", "at_100_C": {"r²SCAN+rVV10": -84.5, "HSE06+rVV10": -79.1, "rev-vdW-DF2": -83.0, "RPBE": -84.5, "spread_in_decades": 5.4}, "at_400_C": {"r²SCAN+rVV10": -41.1, "HSE06+rVV10": -38.1, "rev-vdW-DF2": -40.2, "RPBE": -41.1, "spread_in_decades": 3.0}}, "landing_from_above": {"height_A": 3.18, "nearest_neighbours_A": {"O": [2.19], "S": [2.88, 2.88]}, "guest_hirshfeld_moment_muB": 0.0, "guest_bader_charge_e": 0.92, "largest_move_of_a_sheet_atom_A": 0.02, "cell_moment_muB": {"r²SCAN+rVV10": 1.0, "HSE06+rVV10": 1.0, "rev-vdW-DF2": 1.0, "RPBE": 1.0}, "about_the_moments": "On the finer k-mesh r²SCAN+rVV10 gives the cell 0.56 μB, so these moments, and the splitting of any levels, come partly from the coarser one.", "highest_filled_and_lowest_empty_level_from_the_upper_vacuum_eV": {"r²SCAN+rVV10": [-3.88, -3.8], "HSE06+rVV10": [-4.0, -3.69]}}, "top_of_the_path": {"height_A": 0.0, "nearest_neighbours_A": {"O": [2.07, 2.07], "Mo": [2.33, 2.7, 2.7, 3.28, 3.31]}, "guest_hirshfeld_moment_muB": 0.01, "guest_bader_charge_e": 0.81, "sheet_bonds_opened": ["Mo–O from 2.06 to 4.19 Å", "Mo–O from 2.06 to 4.19 Å"], "sheet_bonds_made": ["Mo–S from 4.10 to 2.48 Å", "Mo–S from 4.10 to 2.48 Å"], "largest_move_of_a_sheet_atom_A": 1.73, "cell_moment_muB": {"r²SCAN+rVV10": 1.0, "HSE06+rVV10": 1.0, "rev-vdW-DF2": 1.0, "RPBE": 1.0}, "highest_filled_and_lowest_empty_level_from_the_upper_vacuum_eV": {"r²SCAN+rVV10": [-5.59, -5.21], "HSE06+rVV10": [-5.87, -5.03]}, "energy_of_bending_the_sheet_alone_eV": 6.57}, "path": {"about": "From above to below, in r²SCAN+rVV10, without the finer mesh. Energies count from the landing from above, and the images' include the smearing's entropy.", "steps": [{"minimum_eV": 0.0, "height_A": 3.18, "nearest_neighbours_A": {"O": [2.19], "S": [2.88, 2.88]}}, {"hop": "climbed", "top_eV": 7.29, "images_height_A": [3.18, 3.05, 2.81, 1.55, 0.0, -1.48, -2.8, -3.04, -3.18], "images_eV": [0.0, 1.42, 4.41, 6.1, 7.29, 6.2, 4.41, 1.01, 0.0], "images_cell_moment_muB": [1.0, 1.0, 1.0, 1.0, 1.0, 1.0, 1.0, 1.0, 1.0]}, {"minimum_eV": 0.0, "height_A": -3.18, "nearest_neighbours_A": {"O": [2.19], "S": [2.88, 2.88]}}], "crosses_this_far_from_the_axis_A": 1.1, "higher_paths_tops_eV": [8.07, 8.56]}, "structures": {"about": "Cartesian positions in Å, from r²SCAN+rVV10, of the guest and of 24 of the sheet's atoms about its way.", "cell": [[14.276, 8.242, 0.0], [-14.276, 8.242, 0.0], [0.0, 0.0, 17.0]], "empty": ["Mo 3.14 -1.81 0.00", "Mo 1.46 0.84 0.00", "S 3.10 0.01 1.55", "S 3.10 0.01 -1.55", "S -4.75 2.74 1.56", "S -4.75 2.74 -1.56", "Mo -1.46 0.84 0.00", "O 0.00 0.00 1.17", "O 0.00 0.00 -1.17", "Mo -3.16 3.63 0.00", "S -1.56 2.68 1.55", "S -1.56 2.68 -1.55", "Mo 0.00 3.63 0.00", "S 1.56 2.68 1.55", "S 1.56 2.68 -1.55", "Mo -3.14 -1.81 0.00", "S -1.54 -2.69 1.55", "S -1.54 -2.69 -1.55", "Mo 0.00 -1.69 0.00", "S 1.54 -2.69 1.55", "S 1.54 -2.69 -1.55", "Mo -4.72 0.92 0.00", "S -3.10 0.01 1.55", "S -3.10 0.01 -1.55"], "landing_from_above": ["Na 0.00 0.90 3.19", "Mo 3.14 -1.82 0.00", "Mo 1.47 0.84 -0.01", "S 3.11 0.01 1.55", "S 3.11 0.02 -1.55", "S -4.76 2.74 1.56", "S -4.76 2.74 -1.55", "Mo -1.47 0.84 -0.01", "O 0.00 -0.01 1.19", "O 0.00 -0.01 -1.15", "Mo -3.17 3.64 0.01", "S -1.57 2.68 1.55", "S -1.57 2.69 -1.55", "Mo 0.00 3.63 0.00", "S 1.57 2.69 1.55", "S 1.57 2.69 -1.55", "Mo -3.14 -1.82 0.00", "S -1.54 -2.70 1.55", "S -1.54 -2.70 -1.56", "Mo 0.00 -1.71 0.00", "S 1.54 -2.70 1.55", "S 1.54 -2.70 -1.55", "Mo -4.73 0.92 0.00", "S -3.11 0.01 1.54", "S -3.11 0.02 -1.55"], "top_of_the_path": ["Na -0.94 0.57 0.00", "Mo 3.31 -1.91 0.00", "Mo 1.76 0.64 0.00", "S 3.33 -0.10 1.59", "S 3.33 -0.10 -1.59", "S -4.68 2.70 1.50", "S -4.68 2.70 -1.50", "Mo -2.97 1.69 0.00", "O 0.52 -0.27 1.20", "O 0.52 -0.27 -1.20", "Mo -3.14 4.12 0.00", "S -1.64 2.93 1.57", "S -1.64 2.93 -1.57", "Mo 0.00 3.74 0.00", "S 1.53 2.58 1.51", "S 1.53 2.58 -1.51", "Mo -3.18 -1.83 0.00", "S -1.47 -2.62 1.53", "S -1.47 -2.62 -1.53", "Mo 0.27 -1.85 0.00", "S 1.73 -2.82 1.58", "S 1.73 -2.82 -1.58", "Mo -5.16 0.65 0.00", "S -3.40 -0.04 1.58", "S -3.40 -0.04 -1.58"]}, "run_times": ["relaxation with r²SCAN+rVV10 in our DFT code (3 atoms): 6 s on 8 vCPUs (AMD EPYC).", "starting structures, relaxed by the learned potential PET-MAD-S 1.6 (81 atoms): 46 s on 4 vCPUs (AMD EPYC).", "r²SCAN+rVV10 relaxations in our DFT code, with searches for lower electronic states, 9 runs (81 to 82 atoms): 117 to 1,206 s each on 16 vCPUs (AMD EPYC, Intel Xeon).", "a search for resting places and paths, by the learned potential PET-MAD-S 1.6 (82 atoms): 778 s on 8 vCPUs (AMD EPYC).", "r²SCAN+rVV10 climbing elastic band in our DFT code, with a search for lower electronic states at its top, 3 runs (82 atoms): 1,511 to 7,900 s each on 16 vCPUs (AMD EPYC, Intel Xeon).", "single points in our DFT code, with searches for lower electronic states, by r²SCAN+rVV10, rev-vdW-DF2, RPBE, 5 runs (1 to 82 atoms): 58 to 3,120 s each on 16 vCPUs (AMD EPYC, Intel Xeon 6975P-C).", "HSE06+rVV10 single point in our DFT code, started from r²SCAN+rVV10's, with searches for lower electronic states, 2 runs (82 atoms): 51 to 107 s each on one H100.", "single points in our DFT code, with searches for lower electronic states, by r²SCAN+rVV10 (81 atoms): 285 s on 16 vCPUs (Intel Xeon).", "HSE06+rVV10 single point in our DFT code, started from r²SCAN+rVV10's, with searches for lower electronic states, 2 runs (1 to 81 atoms): 13 to 44 s each on one H200.", "r²SCAN+rVV10 relaxation of the solid metal in our DFT code (1 atoms): 17 s on 8 vCPUs (AMD EPYC)."]}